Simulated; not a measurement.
{"title": "HF breaking the Si–Si back bond of (*Si)₂SiF₂, with NH₃ as the proton's relay, on Si(111), with one H on each top Si atom (after 1 HF)", "sort": "cleavage of a back bond", "process": "chemical etching, by neutral molecules or atoms in a vacuum, with no ions, light or solvent", "equation": "(*Si)₂SiF₂ + HF(g) + NH₃(g) → (*Si)SiF₃ + *SiH + NH₃(g)", "notation": "A star marks an atom that is bound to the rest of the solid, a dot a dangling bond, and (g) one molecule or atom in the gas.", "surface": "Si(111), with one H on each top Si atom. On the reacting Si atom, F took the place of H. The surface had already been through (*Si)₃SiF + HF(g) → (*Si)₂SiF₂ + *SiH. Each earlier step gave the lowest such product that a search found, whatever its barrier.", "molecules": ["HF, hydrogen fluoride", "NH₃, ammonia"], "series": [{"series": "A molecule breaks one of a surface atom's bonds (the etchant: HF; the surface: Si(111), with one H on each top Si atom; the site: 1; the bond: to *Si (a back bond); the atom's end groups: F₂; the atom's bonds to the solid: 2; the earlier steps: 1 × HF)", "what_changes": "the proton's relay", "here": "NH₃"}, {"series": "A molecule breaks one of a surface atom's bonds (the etchant: HF; the proton's relay: NH₃; the atom's end groups: F₂; the atom's bonds to the solid: 2; the earlier steps: 1 × HF; the kind of bond: one to the solid)", "what_changes": "the surface and its site, and where an atom has unlike bonds the one that breaks", "here": "Si(111), with one H on each top Si atom; site 1; (*Si)₂SiF₂; bond to *Si (a back bond)"}, {"series": "A molecule breaks one of a surface atom's bonds (the etchant: HF; the proton's relay: NH₃; the surface: Si(111), with one H on each top Si atom; the site: 1; the atom's end groups at first: F; the kind of bond: one to the solid; the earlier steps' gas: HF)", "what_changes": "the number of earlier steps on that atom", "here": "1, (*Si)₂SiF₂, bond to *Si (a back bond)"}], "method": {"slab": "The slab was cut from the bulk crystal, with 3 bilayers and an H-capped back. The lowest bilayer and its H are held. For this record DFT relaxed all but the 27 held atoms of the slab's 74 (Si₅₄H₁₈F₂), in a periodic cell of 11.53 by 11.53 Å at 120° (1.15 nm²) that is 27.5 Å high.", "dft": "Plane-wave PAW DFT, with a cutoff of 570 eV (around which the plane waves fade out), a 2×2 mesh of k-points shifted from Γ by 0.5 and 0.5 of a step, Gaussian smearing of 0.01 eV and a dipole correction. Each gas is one molecule in a box, at the same cutoff. Structures were converged on r²SCAN+rVV10's own forces, to 0.03 eV/Å unless a doubt says otherwise, by our optimiser, in which a learned potential only chooses the next point. Each energy is then a single point with a search for lower electronic states, magnetic ones included. The values in HSE06-D3(BJ), rev-vdW-DF2, RPBE and ωB97M-V are such single points on r²SCAN+rVV10's structures, and not those methods' own minima or saddles. RPBE has no dispersion term, so can put a state that dispersion binds, as it does a large adsorbed molecule, far too high.", "search": "Paths were searched with the potential PET-MAD (PET-MAD-S 1.6, learned from r²SCAN without spin), with D3(BJ) added. From 2 choices of reacting atoms it relaxed 174 poses with the bonds half made, tried to climb from 3 of them to saddles, and drove the bonds from 16 other starts, and found 19 paths, repeats included. 3 of the lowest paths were then tried in DFT. The record gives one that runs downhill from the gas if there is one, and otherwise the lowest, preferring those without side reactions. Each saddle has a negative curvature in DFT, and was followed down on both sides. A lower path, or another reaction altogether, may exist. Any barrier between the gas and the path's start wasn't searched for in DFT. Beside those counts, a second search from 22 new starts, with another learned potential, offered DFT one further path. The lowest product was also sought by a second search, from new starts.", "clusters": "A value “on a cluster” is the slab's in ωB97M-V, plus the named method's less ωB97M-V's on H20F3NSi7, which is cut from each structure around the reacting atoms, with H on its 13 cut bonds. A gas is its own cluster. Those runs are the DFT code's, all-electron and scalar-relativistic, with the functionals in x2c-TZVPPall with added diffuse functions, and with no counterpoise correction. CCSD(T) is on restricted Hartree–Fock orbitals, with a frozen core and frozen natural orbitals, in x2c-TZVPPall, and MP2 adds the step to x2c-QZVPPall with diffuse functions, without extrapolating. Whatever the cluster leaves out, such as most of a molecule's binding by dispersion, stays the hybrid's. As a test of the cut, the change from r²SCAN+rVV10 to ωB97M-V in the barrier differs by 0.02 eV between cluster and slab, or 2% of that value.", "zero_point_terms": "They are harmonic, from the vibrations of 16 atoms at and around the reacting bonds, with all the others held.", "warnings": "The optimiser's points go through the program's interface for dynamics, which can warn of a trajectory's energy whenever the search jumps to an unrelated structure. A real change of electronic state at a given structure shows against its single point, and is then listed as a doubt."}, "known_errors": ["Where 17 saddles from the same search were set against experiments, mostly for small molecules on silicon and metals, r²SCAN+rVV10's energy from the gas was off by 0.38 eV on average (70% of their mean size), and too low in 16. Against seven measured activation energies of eliminations from silanes, halodisilanes and germanes in the gas, r²SCAN+rVV10 with zero-point terms was off by 0.18 eV on average (8%), and missed our mark on the changes between like reactions (0.28 eV off, or about 100% of their mean size). On those molecules ωB97M-V (7%) and CCSD(T) (5%) met our marks. The highest step of one atom's removal didn't predict the measured activation energies of eight whole etches of Si and SiO₂, and missed our mark. Three of those, all by halogens or their atoms, had a stage for which no path to a stable product was found, and the other five were off by 0.8 eV on average (about 80%).", "In a random 44 steps with a whole barrier, a harder search from another seed moved that by a mean 0.04 eV (3%), and lowered no highest saddle by over 0.05 eV, but in two it found only a barrier 0.3 or 0.5 eV (5 or 48%) higher. Of eight with a partial or stray path, it lowered one by 1.05 eV (75% of those barriers' mean). Of 11 with no barrier, it gave a saddle in one. ", "Energies are electronic ones, extrapolated to no smearing, with no zero-point, thermal or entropy terms and no spin–orbit coupling. They hold for this slab and coverage, and the slab's size wasn't varied for this case.", "A surface that earlier steps prepared may not be in its lowest form. "], "reacting_bonds": {"mechanism_searched": "The reacting Si atom gains F, and the Si atom from which it parts gains H. The proton goes by way of NH₃, which takes it and gives up one of its own.", "site_and_mechanism": "by a relay", "bonds_to_form": ["Si46–F75", "N77–H76", "Si43–H78"], "bonds_to_break": ["F75–H76", "N77–H78", "Si46–Si43"]}, "outcome": "Three saddles were found on the path.", "values": [{"quantity": "barrier", "definition": "The energy of saddle 3 less that of intermediate 1. It's the path's largest rise from a minimum to a later saddle. Each method takes its own largest such value, among the sound states that it calculated, so in CCSD(T) on a cluster, HSE06-D3(BJ) and RPBE it's from the adsorbed complex to saddle 3.", "eV": {"r²SCAN+rVV10": 0.8, "CCSD(T) on a cluster": 0.77, "HSE06-D3(BJ)": 0.83, "rev-vdW-DF2": 0.79, "RPBE": 1.16, "ωB97M-V": 0.76}, "agreement": "The slab's 4 methods with dispersion span 0.07 eV, or 9% of r²SCAN+rVV10's value.", "zero_point_term_to_add_eV": {"r²SCAN+rVV10": -0.16}}, {"quantity": "saddle's energy from the gas", "definition": "The energy of saddle 3 less that of the reactants apart. It's negative where the saddle lies below the gas's level.", "eV": {"r²SCAN+rVV10": -0.35, "CCSD(T) on a cluster": -0.07, "HSE06-D3(BJ)": -0.1, "rev-vdW-DF2": -0.19, "RPBE": 0.66, "ωB97M-V": -0.15}, "agreement": "The slab's 4 methods with dispersion agree on the sign, and span 0.25 eV, or 71% of r²SCAN+rVV10's value. RPBE, without dispersion, has the opposite sign to r²SCAN+rVV10.", "zero_point_term_to_add_eV": {"r²SCAN+rVV10": 0.09}}, {"quantity": "reverse barrier", "definition": "The energy of saddle 3 less that of the path's end. It's the largest such rise on the way back from the path's end.", "eV": {"r²SCAN+rVV10": 1.11, "CCSD(T) on a cluster": 1.43, "HSE06-D3(BJ)": 1.13, "rev-vdW-DF2": 1.06, "RPBE": 1.2, "ωB97M-V": 1.4}, "agreement": "The slab's 4 methods with dispersion span 0.34 eV, or 31% of r²SCAN+rVV10's value.", "zero_point_term_to_add_eV": {"r²SCAN+rVV10": -0.02}}, {"quantity": "largest rise", "definition": "Each method's own largest rise from one state to a later one, between the reactants and the products, among the states that it calculated. In r²SCAN+rVV10 it's from intermediate 1 to saddle 3.", "eV": {"r²SCAN+rVV10": 0.8, "CCSD(T) on a cluster": 0.77, "HSE06-D3(BJ)": 0.83, "rev-vdW-DF2": 0.79, "RPBE": 1.16, "ωB97M-V": 0.76}, "agreement": "The slab's 4 methods with dispersion span 0.07 eV, or 9% of r²SCAN+rVV10's value.", "zero_point_term_to_add_eV": {"r²SCAN+rVV10": -0.16}}, {"quantity": "adsorption energy", "definition": "The energy of the adsorbed complex less that of the reactants apart. It's negative where the gas binds, before it reacts. Only places near the reacting sites were searched.", "eV": {"r²SCAN+rVV10": -0.97, "CCSD(T) on a cluster": -0.84, "HSE06-D3(BJ)": -0.93, "rev-vdW-DF2": -0.93, "RPBE": -0.5, "ωB97M-V": -0.88}, "agreement": "The slab's 4 methods with dispersion agree on the sign, and span 0.09 eV, or 9% of r²SCAN+rVV10's value. RPBE, without dispersion, has the same sign as r²SCAN+rVV10.", "zero_point_term_to_add_eV": {"r²SCAN+rVV10": 0.16}}, {"quantity": "reaction energy", "definition": "The energy of the products apart less that of the reactants apart. It's negative where the step releases energy. The surface after was relaxed from this path's end, and may not be in its lowest form.", "eV": {"r²SCAN+rVV10": -1.24, "CCSD(T) on a cluster": -1.27, "HSE06-D3(BJ)": -1.03, "rev-vdW-DF2": -1.07, "RPBE": -0.74, "ωB97M-V": -1.29}, "agreement": "The slab's 4 methods with dispersion agree on the sign, and span 0.26 eV, or 21% of r²SCAN+rVV10's value. RPBE, without dispersion, has the same sign as r²SCAN+rVV10.", "zero_point_term_to_add_eV": {"r²SCAN+rVV10": 0.04}}, {"quantity": "reaction energy before anything leaves", "definition": "The energy of the path's end less that of the reactants apart.", "eV": {"r²SCAN+rVV10": -1.46, "CCSD(T) on a cluster": -1.49, "HSE06-D3(BJ)": -1.22, "rev-vdW-DF2": -1.25, "RPBE": -0.53, "ωB97M-V": -1.55}, "agreement": "The slab's 4 methods with dispersion agree on the sign, and span 0.33 eV, or 23% of r²SCAN+rVV10's value. RPBE, without dispersion, has the same sign as r²SCAN+rVV10.", "zero_point_term_to_add_eV": {"r²SCAN+rVV10": 0.11}}, {"quantity": "desorption energy of what leaves", "definition": "The energy of the products apart less that of the path's end. It includes the surface's relaxation afterwards, and no barrier to it was searched for.", "eV": {"r²SCAN+rVV10": 0.22, "CCSD(T) on a cluster": 0.23, "HSE06-D3(BJ)": 0.19, "rev-vdW-DF2": 0.18, "RPBE": -0.21, "ωB97M-V": 0.25}, "agreement": "The slab's 4 methods with dispersion agree on the sign, and span 0.07 eV, or 32% of r²SCAN+rVV10's value. RPBE, without dispersion, has the opposite sign to r²SCAN+rVV10.", "zero_point_term_to_add_eV": {"r²SCAN+rVV10": -0.08}}], "rate_constants": {"about": "log₁₀ of rates in s⁻¹ over one saddle at one site, by harmonic transition-state theory. Each takes its method's energies, and r²SCAN+rVV10's quantum vibrations of the atoms that the zero-point terms cover, with those under 50 cm⁻¹ raised to that. The spread is that of the methods with dispersion. It isn't the whole error, since tunnelling, other paths, anharmonic motion and the other atoms' entropy are left out. None is given where a barrier is too low for the theory, or from a molecule that the method binds by under 3kT. They haven't been checked against measurements, and aren't rates of growth or etching.", "tables": [{"of": "From intermediate 1 over saddle 3. In CCSD(T) on a cluster another of the path's rises is larger, so there the step can be slower than this.", "rates": [{"celsius": 25, "log10_per_second": {"r²SCAN+rVV10": 2.1, "CCSD(T) on a cluster": 3.3, "HSE06-D3(BJ)": 1.7, "rev-vdW-DF2": 2.3, "RPBE": null, "ωB97M-V": 2.7}, "spread_in_decades": 1.6}, {"celsius": 250, "log10_per_second": {"r²SCAN+rVV10": 6.9, "CCSD(T) on a cluster": 7.6, "HSE06-D3(BJ)": 6.7, "rev-vdW-DF2": 7.1, "RPBE": null, "ωB97M-V": 7.3}, "spread_in_decades": 0.9}, {"celsius": 600, "log10_per_second": {"r²SCAN+rVV10": 9.6, "CCSD(T) on a cluster": 10.0, "HSE06-D3(BJ)": 9.5, "rev-vdW-DF2": 9.7, "RPBE": null, "ωB97M-V": 9.8}, "spread_in_decades": 0.5}]}, {"of": "Backwards from the path's end over saddle 3. The molecule can desorb instead, so this doesn't rank gases by how readily they react.", "rates": [{"celsius": 25, "log10_per_second": {"r²SCAN+rVV10": -6.3, "CCSD(T) on a cluster": -11.7, "HSE06-D3(BJ)": -6.6, "rev-vdW-DF2": -5.6, "RPBE": null, "ωB97M-V": -11.2}, "spread_in_decades": 6.1}, {"celsius": 250, "log10_per_second": {"r²SCAN+rVV10": 1.5, "CCSD(T) on a cluster": -1.6, "HSE06-D3(BJ)": null, "rev-vdW-DF2": null, "RPBE": null, "ωB97M-V": -1.3}}]}]}, "notes": ["Where two minima follow each other on the path, the saddle between them wasn't located. They can differ in conformation or in bonding.", "A separate search over sites and conformers found no product of this equation alone that lies more than 0.05 eV below this path's.", "HSE06-D3(BJ)'s values are less sure, since the program warned of saddle 3 (dispersion reference change)."], "states": {"about": "All of these are r²SCAN+rVV10's, unless a key names another method. An atom's number is its place in the cell, and a bonded neighbour is any atom within about 1.3 times the sum of the covalent radii, which at a saddle can be a mere contact. Energies count from the surface before the step, with any arriving gas far away. An imaginary wavenumber is from DFT's curvature along a direction that the optimiser's model gave, so its size is a lower limit. Stiff vibrations are the harmonic ones above 1300 cm⁻¹, of the atoms around the reacting bonds alone. Bader's charges are left out where their basins were doubtful, and on a slab with covalent bonds between like atoms, where their signs can mislead. Löwdin's are on another scale, and are too positive by the electrons that their orbitals miss, as their mean shows. A slab's gap and edges are those of the whole thin slab at its k-points, surface states and underside included, so they aren't the material's own. Those points omit Γ, so they can overstate even the slab's gap, and serve only to compare states. Where a molecule has no bound empty level, its LUMO is a state of its box. The dipole is the whole cell's, and is positive where its positive end is on top.", "in_order": [{"state": "the surface before the step", "is": "a minimum", "lengths_Å": {"Si46–Si43": 2.36}, "stiff_vibrations_per_cm": [2154, 2172], "bonded_neighbours_Å": {"Si43": "Si47 2.34, Si52 2.35, Si46 2.36, Si28 2.38", "Si46": "F73 1.61, F72 1.62, Si45 2.36, Si43 2.36"}, "loewdin_charges_e": {"Si43": -0.06, "Si46": 1.19, "mean of all atoms": 0.04}, "gap_eV": {"r²SCAN+rVV10": 1.48, "HSE06-D3(BJ)": 1.9}, "band_edges_from_the_vacuum_eV": {"r²SCAN+rVV10": {"highest_filled": -5.38, "lowest_empty": -3.9}, "HSE06-D3(BJ)": {"highest_filled": -5.63, "lowest_empty": -3.73}}, "dipole_e_Å": -0.2}, {"state": "the first arriving gas", "is": "a molecule of HF", "lengths_Å": {"F75–H76": 0.92}, "stiff_vibrations_per_cm": [4095], "bonded_neighbours_Å": {"F75": "H76 0.92", "H76": "F75 0.92"}, "loewdin_charges_e": {"F75": -0.46, "H76": 0.53, "mean of all atoms": 0.04}, "homo_lumo_gap_eV": {"r²SCAN+rVV10": 9.73, "HSE06-D3(BJ)": 10.74}}, {"state": "the second arriving gas", "is": "a molecule of NH₃", "lengths_Å": {"N77–H78": 1.01}, "stiff_vibrations_per_cm": [1670, 1671, 3475, 3592, 3594], "bonded_neighbours_Å": {"N77": "H80 1.01, H78 1.01, H79 1.01", "H78": "N77 1.01"}, "loewdin_charges_e": {"N77": -0.82, "H78": 0.33, "mean of all atoms": 0.04}, "homo_lumo_gap_eV": {"r²SCAN+rVV10": 6.23, "HSE06-D3(BJ)": 6.76}}, {"state": "the adsorbed complex", "is": "a minimum off the path, the lowest that was found with the gas whole, which may lie at another site", "energy_eV": -0.97, "lengths_Å": {"N77–H76": 1.56, "F75–H76": 0.99, "N77–H78": 1.02, "H78–F73": 2.09, "F75–H68": 2.54}, "stiff_vibrations_per_cm": [1661, 1673, 2162, 2181, 2716, 3466, 3572, 3593], "bonded_neighbours_Å": {"H68": "Si51 1.49", "F73": "Si46 1.62", "F75": "H76 0.99", "H76": "F75 0.99", "N77": "H79 1.01, H80 1.01, H78 1.02", "H78": "N77 1.02"}, "loewdin_charges_e": {"H68": -0.02, "F73": -0.48, "F75": -0.53, "H76": 0.43, "N77": -0.72, "H78": 0.34, "mean of all atoms": 0.04}, "gap_eV": {"r²SCAN+rVV10": 1.48, "HSE06-D3(BJ)": 1.9}, "dipole_e_Å": 0.15}, {"state": "the path's start", "is": "a minimum", "energy_eV": -0.93, "lengths_Å": {"Si46–F75": 4.27, "N77–H76": 1.57, "Si43–H78": 4.28, "F75–H76": 0.98, "N77–H78": 1.01, "Si46–Si43": 2.36}}, {"state": "saddle 1", "is": "a saddle", "energy_eV": -0.84, "lengths_Å": {"Si46–F75": 2.32, "N77–H76": 1.35, "Si43–H78": 4.04, "F75–H76": 1.08, "N77–H78": 1.01, "Si46–Si43": 2.41}, "angles_deg": {"H76–F75–Si46": 108, "Si43–Si46–F75": 79, "F75–H76–N77": 175, "H78–N77–H76": 111, "N77–H78–Si43": 85, "Si46–Si43–H78": 80}, "imaginary_wavenumber_per_cm": 113, "bonded_neighbours_Å": {"Si43": "Si52 2.35, Si47 2.35, Si28 2.40, Si46 2.41", "Si46": "F73 1.62, F72 1.63, Si45 2.38, Si43 2.41", "F75": "H76 1.08", "H76": "F75 1.08, N77 1.35", "N77": "H80 1.01, H78 1.01, H79 1.01, H76 1.35", "H78": "N77 1.01"}, "loewdin_charges_e": {"Si43": -0.02, "Si46": 1.21, "F75": -0.5, "H76": 0.4, "N77": -0.66, "H78": 0.35, "mean of all atoms": 0.04}, "gap_eV": {"r²SCAN+rVV10": 1.47, "HSE06-D3(BJ)": 1.89}, "dipole_e_Å": 0.54}, {"state": "intermediate 1", "is": "a minimum", "energy_eV": -1.15, "lengths_Å": {"Si46–F75": 1.74, "N77–H76": 1.06, "Si43–H78": 4.21, "F75–H76": 1.56, "N77–H78": 1.02, "Si46–Si43": 2.49}, "bonded_neighbours_Å": {"Si43": "Si52 2.34, Si47 2.36, Si28 2.38, Si46 2.49", "Si46": "F73 1.64, F72 1.65, F75 1.74, H74 1.84, Si45 2.44, Si43 2.49", "F75": "Si46 1.74", "H76": "N77 1.06", "N77": "H78 1.02, H80 1.02, H79 1.04, H76 1.06", "H78": "N77 1.02"}, "loewdin_charges_e": {"Si43": -0.1, "Si46": 1.33, "F75": -0.51, "H76": 0.38, "N77": -0.53, "H78": 0.39, "mean of all atoms": 0.04}, "gap_eV": {"r²SCAN+rVV10": 1.42, "HSE06-D3(BJ)": 1.85}, "dipole_e_Å": 0.84}, {"state": "intermediate 2", "is": "a minimum", "energy_eV": -0.86, "lengths_Å": {"Si46–F75": 1.64, "N77–H76": 1.01, "Si43–H78": 3.79, "F75–H76": 3.11, "N77–H78": 1.08, "Si46–Si43": 2.41}}, {"state": "saddle 2", "is": "a saddle", "energy_eV": -0.48, "lengths_Å": {"Si46–F75": 1.62, "N77–H76": 1.02, "Si43–H78": 2.71, "F75–H76": 2.28, "N77–H78": 1.04, "Si46–Si43": 3.08}, "angles_deg": {"H76–F75–Si46": 106, "Si43–Si46–F75": 96, "F75–H76–N77": 94, "H78–N77–H76": 108, "N77–H78–Si43": 169, "Si46–Si43–H78": 58}, "imaginary_wavenumber_per_cm": 50, "bonded_neighbours_Å": {"Si43": "Si52 2.35, Si47 2.36, Si28 2.40", "Si46": "F73 1.62, F72 1.62, F75 1.62, Si45 2.35", "F75": "Si46 1.62", "H76": "N77 1.02", "N77": "H79 1.02, H76 1.02, H80 1.04, H78 1.04", "H78": "N77 1.04"}, "loewdin_charges_e": {"Si43": -0.27, "Si46": 1.5, "F75": -0.5, "H76": 0.4, "N77": -0.49, "H78": 0.37, "mean of all atoms": 0.04}, "gap_eV": {"r²SCAN+rVV10": 1.35, "HSE06-D3(BJ)": 1.74}, "dipole_e_Å": 0.68}, {"state": "intermediate 3", "is": "a minimum", "energy_eV": -0.52, "lengths_Å": {"Si46–F75": 1.61, "N77–H76": 1.02, "Si43–H78": 2.42, "F75–H76": 2.22, "N77–H78": 1.06, "Si46–Si43": 3.55}}, {"state": "intermediate 4", "is": "a minimum", "energy_eV": -0.53, "lengths_Å": {"Si46–F75": 1.62, "N77–H76": 1.02, "Si43–H78": 2.35, "F75–H76": 1.87, "N77–H78": 1.07, "Si46–Si43": 3.63}}, {"state": "saddle 3", "is": "a saddle", "energy_eV": -0.35, "lengths_Å": {"Si46–F75": 1.6, "N77–H76": 1.01, "Si43–H78": 1.81, "F75–H76": 2.02, "N77–H78": 1.37, "Si46–Si43": 3.81}, "angles_deg": {"H76–F75–Si46": 111, "Si43–Si46–F75": 98, "F75–H76–N77": 126, "H78–N77–H76": 112, "N77–H78–Si43": 159, "Si46–Si43–H78": 49}, "imaginary_wavenumber_per_cm": 1091, "stiff_vibrations_per_cm": [1606, 1641, 2095, 2142, 3458, 3586, 3595], "bonded_neighbours_Å": {"Si43": "H78 1.81, Si47 2.33, Si52 2.34, Si28 2.38", "Si46": "F73 1.59, F72 1.60, F75 1.60, Si45 2.31", "F75": "Si46 1.60", "H76": "N77 1.01", "N77": "H80 1.01, H79 1.01, H76 1.01", "H78": "Si43 1.81"}, "loewdin_charges_e": {"Si43": -0.19, "Si46": 1.62, "F75": -0.48, "H76": 0.35, "N77": -0.61, "H78": 0.16, "mean of all atoms": 0.04}, "gap_eV": {"r²SCAN+rVV10": 1.46, "HSE06-D3(BJ)": 1.88}, "dipole_e_Å": 0.2}, {"state": "the path's end", "is": "a minimum", "energy_eV": -1.46, "lengths_Å": {"Si46–F75": 1.59, "N77–H76": 1.01, "Si43–H78": 1.47, "F75–H76": 2.32, "N77–H78": 3.46, "Si46–Si43": 3.89}, "stiff_vibrations_per_cm": [1652, 1666, 2166, 2181, 2247, 3464, 3589, 3589], "bonded_neighbours_Å": {"Si43": "H78 1.47, Si52 2.32, Si47 2.32, Si28 2.34", "Si46": "F73 1.59, F72 1.59, F75 1.59, Si45 2.34", "F75": "Si46 1.59", "H76": "N77 1.01", "N77": "H76 1.01, H80 1.01, H79 1.01", "H78": "Si43 1.47"}, "loewdin_charges_e": {"Si43": 0.15, "Si46": 1.64, "F75": -0.47, "H76": 0.32, "N77": -0.8, "H78": -0.09, "mean of all atoms": 0.04}, "gap_eV": {"r²SCAN+rVV10": 1.48, "HSE06-D3(BJ)": 1.91}, "dipole_e_Å": -0.01}, {"state": "the surface after the step", "is": "a minimum", "lengths_Å": {"Si46–F75": 1.59, "Si43–H78": 1.48, "Si46–Si43": 3.83}, "stiff_vibrations_per_cm": [2159, 2177, 2242], "bonded_neighbours_Å": {"Si43": "H78 1.48, Si52 2.32, Si47 2.32, Si28 2.33", "Si46": "F75 1.59, F72 1.59, F73 1.59, Si45 2.35", "F75": "Si46 1.59", "H78": "Si43 1.48"}, "loewdin_charges_e": {"Si43": 0.15, "Si46": 1.66, "F75": -0.47, "H78": -0.09, "mean of all atoms": 0.04}, "gap_eV": {"r²SCAN+rVV10": 1.48, "HSE06-D3(BJ)": 1.91}, "band_edges_from_the_vacuum_eV": {"r²SCAN+rVV10": {"highest_filled": -5.46, "lowest_empty": -3.98}, "HSE06-D3(BJ)": {"highest_filled": -5.72, "lowest_empty": -3.81}}, "dipole_e_Å": -0.25}, {"state": "the leaving gas", "is": "a molecule of NH₃", "lengths_Å": {"N77–H76": 1.01}, "stiff_vibrations_per_cm": [1669, 1669, 3474, 3591, 3592], "bonded_neighbours_Å": {"H76": "N77 1.01", "N77": "H76 1.01, H80 1.01, H79 1.01"}, "loewdin_charges_e": {"H76": 0.33, "N77": -0.82, "mean of all atoms": 0.04}, "homo_lumo_gap_eV": {"r²SCAN+rVV10": 6.23, "HSE06-D3(BJ)": 6.76}}]}, "structures": {"about": "Positions in Å of the reacting groups and the atoms that hold them, with the vacuum along +z. The minima and saddles are r²SCAN+rVV10's. The slab is periodic in its plane, so two bonded atoms may be printed a cell apart.", "the path's start": "Si28 1.95 5.53 11.48; Si43 1.84 5.53 13.86; Si45 3.79 2.14 13.85; Si46 3.31 4.11 15.05; Si47 1.86 7.77 14.57; Si52 -0.11 4.42 14.54; F72 2.33 3.56 16.24; F73 4.43 4.72 16.03; F75 3.84 7.58 17.48; H76 3.20 6.90 17.79; N77 2.14 5.84 18.27; H78 1.19 6.15 18.05; H79 2.26 4.94 17.84; H80 2.18 5.72 19.28", "saddle 1": "Si28 1.96 5.52 11.51; Si43 1.92 5.51 13.91; Si45 3.76 2.18 13.83; Si46 3.44 4.12 15.16; Si47 1.86 7.78 14.54; Si52 -0.07 4.42 14.52; F72 2.43 3.58 16.33; F73 4.81 4.08 16.01; F75 3.43 6.04 16.46; H76 2.60 5.97 17.15; N77 1.54 5.78 17.97; H78 0.75 6.35 17.69; H79 1.28 4.81 17.85; H80 1.73 5.96 18.94", "saddle 2": "Si28 1.95 5.54 11.56; Si43 2.07 5.37 13.95; Si45 3.80 2.10 13.93; Si46 3.61 3.47 15.83; Si47 1.82 7.66 14.42; Si52 -0.01 4.44 14.52; F72 2.34 4.03 16.66; F73 3.99 2.31 16.89; F75 4.74 4.55 16.24; H76 3.77 5.91 17.80; N77 3.56 6.63 17.12; H78 3.05 6.20 16.33; H79 2.97 7.37 17.51; H80 4.43 7.03 16.74", "saddle 3": "Si28 1.96 5.55 11.52; Si43 2.03 5.49 13.90; Si45 3.78 2.04 13.94; Si46 3.76 2.90 16.09; Si47 1.78 7.75 14.42; Si52 0.04 4.43 14.53; F72 2.49 3.66 16.69; F73 3.86 1.64 17.06; F75 5.02 3.78 16.55; H76 4.49 5.72 16.77; N77 3.59 6.12 16.54; H78 3.14 5.69 15.32; H79 2.89 5.81 17.21; H80 3.64 7.14 16.55", "the path's end": "Si28 1.89 5.57 11.40; Si43 1.81 5.54 13.74; Si45 3.84 2.04 13.97; Si46 3.83 3.13 16.04; Si47 1.90 7.72 14.55; Si52 -0.04 4.38 14.53; F72 2.56 3.97 16.48; F73 3.85 1.94 17.09; F75 5.09 4.00 16.46; H76 4.62 6.12 17.29; N77 3.81 6.63 16.96; H78 3.01 4.78 14.14; H79 3.00 6.13 17.28; H80 3.82 7.53 17.43"}, "run_times": ["r²SCAN+rVV10 relaxation, with the learned potential PET-MAD choosing the steps, 11 runs (72 to 80 atoms): 26 to 107 s each on 16 vCPUs (AMD EPYC, Intel Xeon).", "r²SCAN+rVV10 single point, with a search for lower electronic states, 20 runs (72 to 80 atoms): 39 to 108 s each on 16 vCPUs (AMD EPYC, Intel Xeon).", "search for the lowest product with the learned potential PET-MAD and D3(BJ), 3 runs (74 to 80 atoms): 104 to 244 s each on 16 vCPUs (AMD EPYC, Intel Xeon).", "r²SCAN+rVV10 relaxation of a molecule in the DFT code, with the learned potential PET-MAD choosing the steps, 4 runs (2 to 4 atoms): 11 to 31 s each on 8 vCPUs (AMD EPYC).", "r²SCAN+rVV10 single point of a molecule in the DFT code, with a search for lower electronic states, 4 runs (2 to 4 atoms): 17 to 30 s each on 8 vCPUs (AMD EPYC).", "relaxations with the learned potential PET-MAD and D3(BJ) (74 atoms): 138 s on 8 vCPUs (AMD EPYC).", "search for the step's paths with the learned potential PET-MAD and D3(BJ) (80 atoms): 2,081 s on 16 vCPUs (AMD EPYC).", "starts for a second search with the learned potential PET-MAD and D3(BJ) (80 atoms): 136 s on 8 vCPUs (AMD EPYC).", "searches for saddles and their ends with a learned potential, and not DFT (80 atoms): 56 s on one shared H100.", "single points on a second search's paths with the learned potential PET-MAD and D3(BJ) (80 atoms): 55 s on 4 vCPUs (AMD EPYC).", "r²SCAN+rVV10 search for saddles and their ends in the DFT code, with the learned potential PET-MAD choosing the steps (80 atoms): 1,140 s on 16 vCPUs (AMD EPYC).", "first guesses at the step's saddles with the learned potential PET-MAD and D3(BJ) (76 atoms): 209 s on 16 vCPUs (Intel Xeon).", "relaxations with a learned potential, and not DFT (76 atoms): 39 s on one shared H100.", "checks of the proposed structures with the learned potential PET-MAD and D3(BJ) (76 atoms): 14 s on 8 vCPUs (Intel Xeon).", "rev-vdW-DF2 single point of a molecule in the DFT code, with a search for lower electronic states, 3 runs (2 to 4 atoms): 9 to 15 s each on 8 vCPUs (AMD EPYC).", "RPBE single point of a molecule in the DFT code, with a search for lower electronic states, 3 runs (2 to 4 atoms): 6 to 8 s each on 8 vCPUs (AMD EPYC).", "HSE06-D3(BJ) single point of a molecule in the DFT code, with a search for lower electronic states, 3 runs (2 to 4 atoms): 10 to 13 s each on 8 vCPUs (AMD EPYC).", "ωB97M-V single point of a molecule in the DFT code, with a search for lower electronic states, 3 runs (2 to 4 atoms): 30 to 43 s each on 8 vCPUs (AMD EPYC).", "rev-vdW-DF2 single point, with a search for lower electronic states (74 atoms): 50 s on 16 vCPUs (AMD EPYC).", "RPBE single point, with a search for lower electronic states (74 atoms): 28 s on 16 vCPUs (AMD EPYC).", "HSE06-D3(BJ) single point, with a search for lower electronic states (74 atoms): 22 s on one H200.", "ωB97M-V single point, with a search for lower electronic states (74 atoms): 40 s on one H200.", "rev-vdW-DF2 single points on 7 structures in the DFT code, with a search for lower electronic states (80 atoms): 407 s on 16 vCPUs (AMD EPYC).", "RPBE single points on 7 structures in the DFT code, with a search for lower electronic states (80 atoms): 459 s on 16 vCPUs (AMD EPYC).", "HSE06-D3(BJ) single points on 7 structures in the DFT code, with a search for lower electronic states (80 atoms): 110 s on one H200.", "ωB97M-V single points on 7 structures in the DFT code, with a search for lower electronic states (80 atoms): 304 s on one H100.", "r²SCAN+rVV10 force constants by finite differences in the DFT code, 8 runs (74 to 80 atoms): 599 to 1,721 s each on 16 vCPUs (AMD EPYC, Intel Xeon).", "r²SCAN+rVV10 force constants by finite differences in the DFT code, 3 runs (2 to 4 atoms): 25 to 72 s each on 8 vCPUs (AMD EPYC).", "single points of a molecule or a capped cluster in HSE06-D3(BJ), ωB97M-V, r²SCAN+rVV10, in a triple-zeta basis, in the DFT code, 11 runs (2 to 31 atoms): 3 to 50 s each on 8 vCPUs (AMD EPYC).", "CCSD(T) of a molecule or a capped cluster in a triple-zeta basis, with MP2 in a quadruple-zeta one, in the DFT code, 8 runs (25 to 31 atoms): 95 to 324 s each on 32 vCPUs (AMD EPYC, Intel Xeon).", "CCSD(T) of a molecule or a capped cluster in a triple-zeta basis, with MP2 in a quadruple-zeta one, in the DFT code, 3 runs (2 to 4 atoms): 4 s each on 8 vCPUs (AMD EPYC)."]}